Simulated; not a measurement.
{"formula": "Nb6GaSb", "space_group": "Pm-3", "property": "Mössbauer parameters", "of": {"nucleus": "121Sb"}, "method": {"name": "r²SCAN", "program": "dft", "known_error": "In our tests its isomer shifts missed 16 measured ones by 0.5 mm/s on average, and its quadrupole couplings missed 83 measured ones of various elements, three of them Sb's, by 10% in the median."}, "notes": ["The parameters are for atoms at rest. Velocities are for the γ ray of 37.13 keV.", "The hyperfine field rests on the calculated magnetic order, leaves out its orbital and dipolar parts, and isn't given as a value. At Sb in Pd₂MnSb it was 15% too large (Phys. Rev. C 13, OSTI 7362589).", "The isomer shift is against InSb, from the density at the nucleus by a straight line that is fitted to the measured shifts of 16 sites. In our tests that line put InSb itself at +0.47 mm/s, and not at zero. How well it ranks similar crystals hasn't been tested.", "The values leave out spin–orbit coupling."], "caution": "The crystal's structure or ground state is in some doubt; see the notes after the results.", "values": {"sites": {"Sb": {"isomer_shift_mm_per_s": 3.24, "quadrupole_coupling_mm_per_s": 0, "contact_hyperfine_field_T": null}}}, "structure": {"cell": {"a": 5.228}, "sites": [["Nb", "6f", 0.2487, 0, 0.5], ["Ga", "1a", 0, 0, 0], ["Sb", "1b", 0.5, 0.5, 0.5]], "relaxed_in": "r²SCAN", "starting_structure": "a calculated one from the Materials Project"}, "ground_state": {"method": "r²SCAN", "program": "dft", "energy_above_hull_meV_per_atom": 43, "magnetic_order": "ferromagnetic", "kind_of_order_is_decided_in_this_method": false}, "notes_on_the_results": {"notes": ["At Sb the calculation gives a contact hyperfine field of −2.1 T, counted as positive along the crystal's net spin moment.", "By Löwdin's projections, Sb's valence shell holds 1.33 s and 3.46 p electrons. These counts move charge from anions to cations, so they compare only between sites with like neighbours, and to about 0.03 electron. In a few test crystals an s electron was worth about −19 mm/s of shift, and a p electron +1.", "The remaining notes are on the crystal's structure and ground state.", "The magnetic order is undecided, since the lowest states are too close to rank with confidence. DFT often gives a metal weak moments that the real one lacks, so this one's may not be real."]}, "run_times": {"this_property": ["r²SCAN single point with electric field gradients, 2 runs (8 atoms, spin-polarised): 26 s (1,372 k-points) and 34 s (2,662 k-points) on 16 vCPUs (AMD EPYC).", "r²SCAN single point (8 atoms, 686 k-points, spin-polarised): 56 s on 4 vCPUs (AMD EPYC).", "Together these used 20 vCPU-minutes."]}}